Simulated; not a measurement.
{"formula": "Zn2SiO4", "space_group": "Pnma", "property": "core-level shift in X-ray photoemission", "of": {"line": "Zn 2p", "reference": "zinc, in space group 194"}, "method": {"name": "r²SCAN without spin–orbit coupling, with a core electron taken out of one atom in a supercell of 56 atoms, and the valence electrons relaxed (ΔSCF). Our own script subtracts the reference crystal's result", "program": "VASP 6.6.1, with our DFT code and pydefect 0.10.1 for a charged supercell's images", "known_error": "In our tests on 16 lines of oxides with a gap, 11 shifts were 0.4 to 1.5 eV above the measured ones, by 1.1 on average, and the others, which were Ti's and those of the narrow-gap Bi₂O₂Se, were up to 0.8 below them."}, "notes": ["The hole leaves the supercell charged. The screening part includes a correction of +0.76 eV for its periodic images, with the electrons' permittivity of 3.0 that our DFT code gives in r²SCAN.", "Counted from the valence band's top, as the known error's measurements of such crystals are too, a shift tells as much of that top as of the atom's charge. Counted from the Fermi level, as most spectra are, the line would lie higher by up to that top's real distance from the conduction band. The top is r²SCAN's, whose error differs between kinds of state, so a small shift between two crystals with unlike tops may be the functional's.", "A positive shift is a higher binding energy than the reference's. The initial-state part is from the level's depth in the ground state, and the screening part is positive where the hole is screened less well than in the reference. Satellites, vibrations and surfaces are left out.", "The level's depth is from the crystal's own cell, and the screening part from two runs of the supercell with the same settings, with the hole and without. There the hole's atom is a species of its own, and the others may have softer PAW files.", "The reference was calculated at its measured structure.", "The remaining notes are on the crystal's structure and ground state.", "The measured crystal that matches it was made under high pressure, and may be only metastable at normal pressure.", "A real form can lie above another if it is made at high pressure or temperature. DFT can also misrank two forms, as r²SCAN puts rutile above anatase, and hcp Co above bcc.", "The gap in r²SCAN is typically 20 to 30% too narrow, by our tests."], "caution": "The crystal's structure or ground state is in some doubt; see the notes after the results.", "values": {"binding_energy_from_the_valence_band_top_eV": 1019.87, "binding_energy_shift_eV": -1.93, "initial_state_part_eV": -4.47, "screening_part_eV": 2.54, "counted_from": "the valence band's top", "reference_counted_from": "the Fermi level"}, "structure": {"cell": {"a": 10.279, "b": 6.657, "c": 5.064}, "sites": [["Zn", "8d", 0.156, 0.0004, 0.1755], ["Si", "4c", 0.4079, 0.25, 0.1767], ["O", "4c", 0.0606, 0.25, 0.2383], ["O", "4c", 0.3878, 0.25, 0.8567], ["O", "8d", 0.1629, 0.5497, 0.795]], "relaxed_in": "r²SCAN", "starting_structure": "a measured one from the Crystallography Open Database"}, "ground_state": {"method": "r²SCAN", "program": "our DFT code", "energy_above_hull_meV_per_atom": 14, "magnetic_order": "none"}, "notes_on_the_results": {"notes": ["The remaining notes are on the crystal's structure and ground state.", "The crystal lies 14 meV per atom above another structure of this formula, a measured one (COD 9007627) in space group R-3."]}, "run_times": {"this_property": ["Our DFT code, r²SCAN DFPT permittivity and Born charges with their ground state (28 atoms, 36 k-points, further k-points of its own for the field's response): 27 s on 16 vCPUs (AMD EPYC).", "pydefect, image-charge correction: 2 s on 4 vCPUs (AMD EPYC).", "Its runs, timed or not, include those on its reference."]}}